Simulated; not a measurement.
{"formula": "CaMg2Bi2", "space_group": "P-3m1", "property": "relaxed structure and ground state", "method": {"name": "r²SCAN", "program": "ABINIT 10.8.3", "in_general": "The crystal is relaxed with density functional theory in ABINIT, a plane-wave PAW code, using r²SCAN, a meta-GGA functional, with spin. DFT starts from a learned potential's guess (PET-MAD or PET-OMat) where that lies near the starting structure, and from the starting structure too where the guess goes far. A few collinear magnetic orders are tried wherever a moment survives, and the relaxation keeps the starting symmetry unless such an order lowers it. All this is at 0 K, for perfectly ordered crystals, without zero-point energy, spin–orbit coupling, a Hubbard U or long-range dispersion forces. ABINIT's PAW files are the JTH set, which was made with PBE.", "caveats": ["Spin–orbit coupling, which is left out, may narrow or close this gap. In our tests on 266 insulators with bismuth, pooled over methods from PBE and r²SCAN to hybrids and G₀W₀, it took 0.45 eV off the gap in the median, and up to 1.7."]}, "values": {"volume_Å3_per_atom": 30.17, "density_g_per_cm3": 5.58, "formation_energy_eV_per_atom": -0.703, "band_gap_eV": 1.11, "least_direct_gap_eV": 1.11, "magnetic_order": "none"}, "structure": {"cell": {"a": 4.755, "c": 7.704}, "sites": [["Ca", "1a", 0, 0, 0], ["Mg", "2d", "1/3", "2/3", 0.3716], ["Bi", "2d", "1/3", "2/3", 0.7585]], "relaxed_in": "r²SCAN", "starting_structure": "a measured one from the Crystallography Open Database", "before_relaxation": {"space_group": "P-3m1", "cell": {"a": 4.724, "c": 7.651}, "sites": [["Ca", "1a", 0, 0, 0], ["Mg", "2d", "1/3", "2/3", 0.3699], ["Bi", "2d", "1/3", "2/3", 0.7587]]}}, "measured": ["Measured at 173 K: a = 4.724 Å and c = 7.651 Å (May et al., Inorganic Chemistry, 2011; COD 4326718). The relaxed volume is 2.0% larger. In the measured cell, the relaxed fractional coordinates put every atom within 0.02 Å of its measured place."], "notes_on_the_results": {"notes": ["Relaxed CaMg₂Bi₂: space group P-3m1, 5 atoms in the primitive cell, 30.17 Å³ per atom, 5.58 g/cm³", "Neighbours: Ca has 6 Bi at 3.32 Å [octahedron]. Mg has 4 Bi (3 at 2.92 and 1 at 2.98 Å) and 3 Mg at 3.38 Å. Bi has 4 Mg (3 at 2.92 and 1 at 2.98 Å) and 3 Ca at 3.32 Å. The shortest Ca–Mg distance is 3.97 Å.", "Formation energy: −0.703 eV per atom, from fcc Ca (space group Fm-3m), hcp Mg (space group P6_3/mmc) and rhombohedral Bi (space group R-3m).", "Magnetism: no moments survive from a start with parallel spins.", "Band gap (r²SCAN): 1.11 eV, direct, at Γ. The conduction bands are as low at M, to within 0.01 eV. Spin–orbit coupling, which is left out, may narrow or close this gap. In our tests on 266 insulators with bismuth, pooled over methods from PBE and r²SCAN to hybrids and G₀W₀, it took 0.45 eV off the gap in the median, and up to 1.7."]}, "run_times": {"this_calculation": ["ABINIT, r²SCAN single point, 2 runs (5 atoms): 48 s (36 k-points, spin-polarised, light settings) and 57 s (196 k-points) on 16 vCPUs (Intel Xeon).", "The learned potential PET-OMat, finite-difference Hessian to precondition DFT's relaxation (5 atoms): 8 s on 4 vCPUs (AMD EPYC).", "ABINIT, r²SCAN relaxation (5 atoms, 36 k-points, 3 steps): 97 s on 16 vCPUs (Intel Xeon).", "ABINIT, r²SCAN single point with band energies (5 atoms, 75 k-points, bands at 93 k-points): 1.9 min on 16 vCPUs (AMD EPYC).", "Together these used 85 vCPU-minutes."]}}